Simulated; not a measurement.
{"formula": "Ba6Rh2Te", "space_group": "P-31m", "property": "Bader charges", "method": {"name": "r²SCAN, with Bader's analysis of the density", "program": "our DFT code", "known_error": "In our tests on over 100 crystals, our DFT code's and VASP's mean charges of an element differed by 0.01 e in the median, and by about 0.3 e at most, in perchlorates, where our DFT code's match a calculation with all the electrons."}, "notes": ["A Bader charge is not an oxidation state: in a salt it's usually smaller, and in an alloy it also counts how the atoms share the space.", "Our own script averages the atoms' charges, and gives any maximum of the density on a bond between two like atoms of a non-metal or metalloid to those atoms.", "Electrons between the atoms, as in an electride, count as an atom's unless the density has a maximum there.", "The values leave out spin–orbit coupling.", "The remaining notes are on the crystal's structure and ground state.", "r²SCAN can give a metal moments that are too large, or that the real one lacks, and can choose the wrong order."], "values": {"mean_charges_e": {"Ba": 0.93, "Rh": -2.01, "Te": -1.57}, "mean_basin_volumes_Å3": {"Ba": 43.1, "Rh": 48.9, "Te": 63.0}}, "structure": {"cell": {"a": 7.909, "c": 7.745}, "sites": [["Ba", "6k", 0.3542, 0, 0.2215], ["Rh", "2c", "1/3", "2/3", 0], ["Te", "1b", 0, 0, 0.5]], "relaxed_in": "r²SCAN", "starting_structure": "a calculated one from the Alexandria database"}, "ground_state": {"method": "r²SCAN", "program": "our DFT code", "energy_above_hull_meV_per_atom": 86, "magnetic_order": "ferromagnetic"}, "run_times": {"this_property": ["Our DFT code, r²SCAN single point with Bader charges (9 atoms, 7×7×7 k-mesh, spin-polarised): 49 s on 16 vCPUs (AMD EPYC)."]}}